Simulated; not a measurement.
{"formula": "Mg8RuAg2", "space_group": "Immm", "property": "optical response and colour of a metal", "method": {"name": "r²SCAN", "program": "dft", "known_error": "In our tests on 21 metals, its reflectance near 633 nm missed the measured one by 4 percentage points in the median, but by 19 to 28 in copper, TiN and AuAl₂, and in an earlier test by 38 in VN."}, "notes": ["The spectrum is that of independent particles, without local fields or spin–orbit coupling. The free electrons' damping isn't calculated, but taken as 0.1 eV. The transitions between bands are smeared by 0.1 eV, and their lifetimes, which would smooth peaks and dips, are left out.", "A reflectance is a flat surface's at normal incidence, and the colour is that of its mirror reflection in daylight. They and ε are means over polarisations. The film is free-standing and has that mean ε, and the sunlight is AM1.5G. The sphere is far smaller than the wavelength, and a value for a range is a mean over photon energy. The dip is the lowest clear local minimum from 390 to 750 nm, and its place is only rough.", "The lowest plasmon is taken as the first energy at which ε₁ rises through zero with an ε₂ under 2, or under 5 if that zero is sharp. The strongest peak of energy loss can lie far higher. Over 8 eV ε₁ often grazes zero, so the plasmon can be many eV wide, and another zero could have counted. Its energy hasn't been tested against measurement."], "structure": {"cell": {"a": 4.544, "b": 7.567, "c": 12.255}, "sites": [["Mg", "4g", 0, 0.3041, 0], ["Mg", "4i", 0, 0, 0.136], ["Mg", "8l", 0, 0.2216, 0.3512], ["Ru", "2b", 0, 0.5, 0.5], ["Ag", "4j", 0.5, 0, 0.298]], "relaxed_in": "r²SCAN", "starting_structure": "a calculated one from the Alexandria database"}, "values": {"unscreened_plasma_energy_of_free_electrons_eV": 4.45, "least_unscreened_plasma_energy_over_polarisations_eV": 3.04, "polarisation_of_plasmon_and_onset": "along a", "lowest_plasmon_eV": 11.28, "interband_onset_eV": null, "reflectance_percent": {"450 nm": 67, "550 nm": 65, "633 nm": 63, "650 nm": 62}, "permittivity_at_633_nm": {"ε1": -6.0, "ε2": 25}, "dip_in_reflectance": {"wavelength_nm": 690, "reflectance_percent": 62}, "interband_ε2": {"0.5 eV": 64, "0.75 eV": 46, "1 eV": 41, "1.25 eV": 32, "1.5 eV": 24, "2 eV": 25, "3 eV": 10, "5 eV": 3.0}, "plasmonic_quality_−ε1/ε2_at_633_nm": 0.24, "colour_CIELAB": {"L*": 84, "a*": 0, "b*": -1, "C*": 1}, "sunlight_absorbed_by_an_opaque_piece_percent": 33, "daylight_through_a_10_nm_film_percent": 19, "width_of_hyperbolic_range_eV": 0.0, "absorption_of_a_small_sphere_in_water_um2_per_um3": {"400 to 700 nm": 15, "700 to 1350 nm": 4.6}, "mean_interband_ε2_from_800_to_2500_nm": 40}, "ground_state": {"method": "r²SCAN", "program": "dft", "energy_above_hull_meV_per_atom": 50, "magnetic_order": "none"}, "notes_on_the_results": {"notes": ["The free electrons' plasma energy is 4.45 eV (5.2 along a, 4.8 along b and 3.0 along c). The plasmon is given for light polarised along a, where the crystal conducts best. With the transitions between bands, the lowest plasmon lies at 11.28 eV, where that polarisation's ε₁ rises through zero and ε₂, with the free electrons' part, is 0.65.", "For light polarised along a, the ε₂ of the transitions between bands is already over 1 at 0.3 eV, the lowest energy that is looked at, so no onset is given. A clear window, in which it stays under 1 just above the plasmon, is looked for only where the plasmon lies under 5 eV.", "The absorption of a small sphere of it in water has no strong, clear peak between 0.5 and 5 eV, but rises to 178 μm² per μm³ by 5 eV. The sphere's plasmon needs ε₁ near −3.5 and a small ε₂.", "From 0.49 eV to 1.07 eV, ε₁ is negative for one polarisation and positive for another, and that is the widest of several such stretches. But to count as hyperbolic it has to be larger in size than ε₂ in both, and no such range is 0.05 eV wide. Within that stretch it comes nearest at 0.82 eV, where ε is −35 + 46i along a, −31 + 45i along b and 13 + 52i along c."]}, "run_times": {"this_property": ["r²SCAN single point with independent-particle optics (11 atoms, 300 k-points, 150-point k-mesh for the optics, 136 bands, k·p interpolation between the k-points): 90 s on 4 vCPUs (AMD EPYC)."]}}